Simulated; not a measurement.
{"formula": "K3Na2AlF9", "space_group": "P-3m1", "property": "magnetic ordering temperature, exchange couplings and magnons", "method": {"name": "r²SCAN linear response, with a classical Monte Carlo", "program": "The DFT code and UppASD 6.0.2"}, "notes": ["These values belong to the calculated collinear order, which may well not be the real one, and another order would have others.", "The spins are turned slightly, with all the electrons free to relax, and the energy is mapped on E = −Σ J e·e over pairs of unit vectors, so a positive J favours parallel spins.", "The Curie–Weiss temperature is much rougher than an ordering temperature, and can have the wrong sign where couplings compete.", "A coupling's neighbours are the number of such pairs that an atom of its first site has, on average.", "An element's sites are numbered as they come in the structure.", "The remaining notes are on the crystal's structure and ground state.", "r²SCAN can give a metal moments that are too large, or that the real one lacks, and can choose the wrong order."], "caution": "Some of these results are doubtful; see the notes after them.", "structure": {"cell": {"a": 5.718, "c": 7.389}, "sites": [["K", "1a", 0, 0, 0], ["K", "2d", "1/3", "2/3", 0.3292], ["Na", "2d", "1/3", "2/3", 0.8014], ["Al", "1b", 0, 0, 0.5], ["F", "3e", 0.5, 0, 0], ["F", "6i", 0.149, 0.851, 0.6413]], "relaxed_in": "r²SCAN", "starting_structure": "a calculated one from the Alexandria database"}, "values": {"curie_temperature_K": 124, "mean_field_temperature_K": 319, "curie_weiss_temperature_K": 319, "model_keeps_the_order": true, "magnon_bandwidth_meV": 838, "spin_wave_stiffness_meV_Å2": 113, "exchange_stiffness_pJ_per_m": 0.22, "mean_spins_with_what_they_induce_μB": {"F1": 0.33}, "chief_couplings": [{"pair": "F1–F1", "distance_Å": 2.86, "neighbours": 4, "J_meV": 20.8}, {"pair": "F1–F1", "distance_Å": 4.95, "neighbours": 4, "J_meV": -2.9}, {"pair": "F1–F1", "distance_Å": 5.72, "neighbours": 4, "J_meV": 2.7}, {"pair": "F1–F1", "distance_Å": 5.72, "neighbours": 2, "J_meV": 0.7}]}, "ground_state": {"method": "r²SCAN", "program": "dft", "energy_above_hull_meV_per_atom": 44, "magnetic_order": "ferromagnetic", "kind_of_order_is_decided_in_this_method": false}, "notes_on_the_results": {"notes": ["No d or f shell in it has a moment of over 0.25 μB, so the model takes the atoms with the largest moments for its spins. Such moments needn't act as rigid spins, so its temperatures may be far off.", "An oxide or a halide without a gap is often a false metal, whose couplings can be far from the real crystal's.", "In this calculation it is a metal.", "All of one atom's couplings add up to: F1 +82.3 meV. The model fades them out between 12 and 24 Å, and each sum is of the faded ones, though the chief couplings are given whole.", "In the model this order is stable against every small turn, so no spiral, canting or other order lies lower.", "In one direction its order has next to no stiffness, since its layers or chains are hardly coupled or since couplings cancel, and a lone layer or chain of such spins never quite orders. So the Monte Carlo's figure is only an estimate: the temperature at which the order spreads across the finite sample that was simulated, or across one of its layers. Whether and where the real crystal orders would depend on its anisotropy and on quantum fluctuations, which are left out.", "The magnons are from linear spin-wave theory without anisotropy. Their stiffness is the geometric mean of three principal values that run from 1.3 to 1100 meV Å². The higher magnons would be broadened by the electrons' spin flips. The model holds these small moments at a fixed size, so its magnons may be far off.", "The response is on a k-mesh of 525 points, with a smearing of 0.1 eV.", "Moments this small change their size as they turn, which the model leaves out, so the temperatures may be wrong by a factor of two or more.", "A metal's distant couplings converge slowly. In our test on 142 metals of up to 16 atoms, by the force theorem, a k-mesh 1.5 times as fine, with the couplings faded out by 36 Å, changed the mean-field temperature by a median 1%. It changed those stiffnesses and magnon speeds that we would give as values by a median 3%, and one in ten by over 14%, and it reversed the order's stability against small turns in 9 of the metals.", "The remaining notes are on the crystal's structure and ground state.", "The magnetic order is undecided, since the lowest states are too close to rank with confidence.", "The ground state's Fermi level lies about 0.2 eV below a gap of about 7.7 eV, with 1 hole between them for every 15 atoms. The crystal's carriers and moments are those of holes in its anions' p bands. A functional without exact exchange spreads such holes too far, and so can a hybrid on the same symmetric structure. A real crystal would probably trap them, on single anions or in bonds between two, and not be a magnetic metal."]}, "run_times": {"this_property": ["r²SCAN single point (15 atoms, 100 k-points, spin-polarised, light settings): 15 s on 4 vCPUs (Intel Xeon).", "r²SCAN single point with exchange couplings (15 atoms, 525 k-points, spin-polarised): 3.0 min on 8 vCPUs (Intel Xeon).", "UppASD, classical Heisenberg Monte Carlo temperature scan with the model's ground state and spin waves (3 spins and 1,251 couplings per cell, supercells of some thousands of spins): 8.1 min on 2 vCPUs (AMD EPYC).", "Together these used 41 vCPU-minutes."]}}